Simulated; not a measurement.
{"formula": "Fe4(C2O4)(PO4)2·2H2O", "space_group": "P2_1/c", "property": "magnetic ground state among collinear orders", "method": {"name": "r²SCAN+U+rVV10 (U = 2.5 eV on Fe)", "program": "dft", "known_error": "On oxides and halides with a U in our tests, it told rightly whether a magnet has a net moment or is an antiferromagnet in 158 of 184, missed measured ordered moments by 0.3 μB on average, and gave an order to 10 of 11 that really have none. Its competing phases and elements may have used any of our builds. Put on one zero, their energies agreed within 0.13 meV per atom in nine of ten, but about one magnetic run in fifty ended in another state."}, "notes": ["The moments are spins alone, and a site's is that within a sphere whose radius is about 0.4 of its atom's shortest bond.", "A label such as Fe1 counts that element's sites, in the structure's order.", "In our tests on oxides, the gap in r²SCAN with a U missed measured ones by 0.5 eV on average, and was about as often too wide as too narrow."], "caution": "Some of these results are doubtful; see the notes after them.", "structure": {"cell": {"a": 7.928, "b": 4.797, "c": 15.601, "beta": 116.02}, "sites": [["Fe", "4e", 0.0762, 0.0298, 0.3624], ["Fe", "4e", 0.3931, 0.5231, 0.3047], ["H", "4e", 0.1362, 0.7593, 0.0215], ["H", "4e", 0.2932, 0.5317, 0.0379], ["C", "4e", 0.4341, 0.1246, 0.9924], ["P", "4e", 0.1886, 0.528, 0.6897], ["O", "4e", 0.0398, 0.6463, 0.5959], ["O", "4e", 0.1508, 0.6674, 0.7706], ["O", "4e", 0.1823, 0.2092, 0.693], ["O", "4e", 0.2105, 0.6691, 0.9923], ["O", "4e", 0.3342, 0.1977, 0.9069], ["O", "4e", 0.3864, 0.6351, 0.7101], ["O", "4e", 0.4373, 0.2374, 0.0652]], "relaxed_in": "r²SCAN+U+rVV10 (U = 2.5 eV on Fe)", "starting_structure": "a calculated one from the Materials Project"}, "values": {"magnetic_order": "antiferromagnetic", "kind_of_order_is_decided_in_this_method": true, "net_moment_μB_per_formula_unit": 0.0, "site_moments_μB": {"Fe1": [3.41, -3.41], "Fe2": [3.41, -3.41], "O3": [0.04, -0.04]}, "list_of_orders": [{"order": "the ground state's order (spins opposed in none of the Fe1–Fe2 pairs at 3.48 Å, all of the Fe2–Fe2 pairs at 3.75 Å and all of the Fe1–Fe1 pairs at 4.95 Å)", "energy_meV_per_magnetic_atom": -11.1}, {"order": "spins opposed in all of the Fe1–Fe2 pairs at 3.48 Å, all of the Fe2–Fe2 pairs at 3.75 Å and none of the Fe1–Fe1 pairs at 4.95 Å", "energy_meV_per_magnetic_atom": -9.9}, {"order": "spins opposed in half of the Fe1–Fe2 pairs at 3.48 Å, all of the Fe2–Fe2 pairs at 3.75 Å and none of the Fe1–Fe1 pairs at 4.95 Å", "energy_meV_per_magnetic_atom": -9.7}, {"order": "parallel spins", "energy_meV_per_magnetic_atom": 0}]}, "ground_state": {"method": "r²SCAN+U+rVV10", "program": "dft", "energy_above_hull_meV_per_atom": 30}, "notes_on_the_results": {"notes": ["By their coarse meshes of k-points, the list's energies can be several meV off.", "Learned potentials relaxed some other structures of this formula and put them higher, and DFT didn't calculate them, so one may still be lower.", "Spins are parallel out to 3.48 Å, and opposed in all of the Fe2–Fe2 pairs at 3.75 Å and in all of the Fe1–Fe2 pairs at 3.84 Å. The spins form alternating (100) layers, 1.1 to 2.3 Å apart.", "This is the lowest state found from 55 collinear starts. The list's distances and energies, per Fe, are from rougher runs with fewer k-points, on the structure relaxed from parallel spins. With the full k-points, and relaxed only where that promised a gain, this state lies 11.1 meV per Fe below parallel spins. Relaxing this order promised next to no gain, so its structure is the one to which the parallel start relaxed. The list leaves out further states, from −9.5 up.", "The electrons with a U may settle in several states, and this is the lowest that a search found in this cell."]}}